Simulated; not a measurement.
{"formula": "C11H16ClNO2", "space_group": "P-1", "property": "refractive index and optical absorption", "method": {"name": "r²SCAN+rVV10 by independent particles, moved to HSE06's gap, without excitons, local fields, phonons or spin–orbit coupling", "program": "dft", "known_error": "In our tests on three crystals of molecules or rare-gas atoms the refractive index was 6 to 9% too high, partly because their relaxed cells are denser than the measured ones."}, "notes": ["Local fields, which are strong in a molecule or a molecular ion, would lower the index most along its bonds, and can halve the birefringence, though they hardly changed a carbonate's.", "The onsets rest on HSE06's gap, which is too narrow in such crystals, and leave out excitons, which lower a real edge and so take back much of that error, or reverse it. In our two tests, that gap lay 0.3 and 0.4 eV above the measured edge of absorption.", "Coordinates of k are in the reciprocal axes of the conventional cell.", "The remaining notes are on the crystal's structure and ground state.", "In a crystal of molecules, the gap in r²SCAN+rVV10 was typically 35 to 45% narrower than by G₀W₀ in our tests."], "caution": "The crystal's structure or ground state is in some doubt; see the notes after the results.", "values": {"refractive_index_at_long_wavelengths": 1.69, "electronic_permittivity": 2.86, "refractive_index_at_589_nm": 1.72, "refractive_index_at_589_nm_by_polarisation": {"at 31° from c": 1.59, "at 25° from a": 1.74, "at 45° from b": 1.83}, "birefringence_at_long_wavelengths": 0.219, "birefringence_at_589_nm": 0.246, "abbe_number": 29, "onset_of_direct_absorption_at_1_per_μm_eV": 4.42, "onset_above_band_gap_eV": 0.0, "onset_of_direct_absorption_at_10_per_μm_eV": 4.46, "direct_absorption_at_589_nm_per_μm": 0, "efficiency_of_an_ideal_solar_cell_0.5_μm_thick_by_direct_absorption_percent": 0.0}, "structure": {"cell": {"a": 7.047, "b": 9.09, "c": 9.258, "alpha": 77.06, "beta": 82.02, "gamma": 72.28}, "sites": [["C", "2i", 0.0342, 0.2231, 0.0663], ["C", "2i", 0.0384, 0.1775, 0.233], ["C", "2i", 0.0357, 0.6839, 0.6876], ["C", "2i", 0.3143, 0.8308, 0.4966], ["C", "2i", 0.3146, 0.4666, 0.779], ["C", "2i", 0.3473, 0.5433, 0.297], ["C", "2i", 0.3856, 0.6782, 0.6001], ["C", "2i", 0.4123, 0.3992, 0.3911], ["C", "2i", 0.426, 0.7708, 0.1081], ["C", "2i", 0.475, 0.7558, 0.9449], ["C", "2i", 0.4857, 0.6142, 0.2105], ["H", "2i", 0.0344, 0.4079, 0.2584], ["H", "2i", -0.002, 0.7216, 0.572], ["H", "2i", 0.0435, 0.9108, 0.7282], ["H", "2i", 0.1314, 0.1369, 0.8896], ["H", "2i", 0.1927, 0.1158, 0.2593], ["H", "2i", 0.191, 0.8331, 0.4355], ["H", "2i", 0.1889, 0.6042, 0.2919], ["H", "2i", 0.1963, 0.4221, 0.8428], ["H", "2i", 0.2632, 0.9295, 0.5558], ["H", "2i", 0.2663, 0.8245, 0.1286], ["H", "2i", 0.3082, 0.3438, 0.4636], ["H", "2i", 0.3658, 0.3, 0.0773], ["H", "2i", 0.3938, 0.6821, 0.9178], ["H", "2i", 0.4393, 0.8499, 0.4184], ["H", "2i", 0.4337, 0.8714, 0.872], ["H", "2i", 0.504, 0.8484, 0.1334], ["O", "2i", 0.0549, 0.6475, -0.0005], ["O", "2i", 0.1391, 0.1054, 1.0007], ["N", "2i", 0.2536, 0.6083, 0.6887], ["Cl", "2i", 0.1527, 0.1762, 0.6732]], "relaxed_in": "r²SCAN+rVV10", "starting_structure": "a measured one from the Crystallography Open Database"}, "ground_state": {"method": "r²SCAN+rVV10", "program": "dft", "energy_above_hull_meV_per_atom": 136, "magnetic_order": "none"}, "notes_on_the_results": {"notes": ["Every transition is moved up by 0.89 eV, which makes the least direct gap 4.42 eV, as in HSE06. That is also its band gap.", "The transition across r²SCAN+rVV10's least direct gap, at the zone-boundary point k = (0, 0, 0.5), is weak: its Kane energy 2|p|²/m is 0.36 eV, as a mean over polarisations. That is summed over the 2 transitions within about 0.03 eV of the lowest. The first transition at that point whose mean Kane energy is 1 eV or more lies 0.81 eV higher. But absorption is strong just above that gap, so the transition across the least direct gap doesn't describe the edge.", "Some polarisation reaches 1 per μm at 4.42 eV, and at 4.56 eV all of them do, a spread of 0.14 eV. The first polarisation lies at 31° from b and the last at 36° from c, 86° apart.", "Up to 11 eV, the mean ε₂, smoothed by 0.1 eV, has 5 peaks, of which the lowest in energy and the most prominent are 1.2 at 4.6 eV, 2.1 at 5.3 eV, 3.6 at 6.2 eV and 1.7 at 7.2 eV.", "The remaining notes are on the crystal's structure and ground state.", "Its volume ends 6% smaller and its cell's a ends 6% shorter than in the measured structure from which it began. The calculation leaves out thermal and zero-point expansion."]}, "run_times": {"this_property": ["HSE06 single point with band energies (62 atoms, 12 k-points, bands at 6 k-points): 34 s on 16 vCPUs (Intel Xeon).", "r²SCAN+rVV10 single point with independent-particle optics (62 atoms, 36 k-points, 224 bands, k·p interpolation between the k-points): 1.7 min on 16 vCPUs (Intel Xeon).", "r²SCAN+rVV10 single point with independent-particle optics (62 atoms, 36 k-points, 1 k-point for the optics, 90 empty bands): 32 s on 16 vCPUs (Intel Xeon).", "Together these used 45 vCPU-minutes."]}}